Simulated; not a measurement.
{"property": "capture of carriers at a defect's level", "host": "zircon, ZrSiO₄", "formula": "ZrSiO4", "space_group": "I4_1/amd", "defect": "a vacancy of Zr", "symbol": "v_Zr", "level": "(-3/-4)", "series": ["Capture at the levels of v_Zr in zircon, ZrSiO₄", "Capture at the (-3/-4) level of v_Zr in zircon, ZrSiO₄, alone and with a neighbouring defect", "Capture at the (-3/-4) level of defects on a site of Zr in zircon, ZrSiO₄", "Capture at the (-3/-4) level of a vacancy on a cation's site, in several hosts"], "method": "Every value is calculated by DFT, and not measured, in our plane-wave PAW DFT code. Each is under its method's name: the screened hybrid HSE06; DD-r²SCAN, which is r²SCAN with a share of 1/ε∞ = 0.257 of unscreened exact exchange; the middle-range hybrid HISS; or plain r²SCAN, whose gap is too narrow. The cell has 180 sites, on r²SCAN's lattice, with one mean-value k-point and smooth cutoffs centred on 510 eV (HSE06 and HISS) and 540 eV (DD-r²SCAN and r²SCAN). Each charge's start came from a search of many sites, shapes and spins in r²SCAN and HSE06, on an earlier build, or from further HSE06 relaxations that bettered it. HSE06 relaxed those starts. To find two states that a downhill path joins, one charge's structure is then given the other charge and relaxed. Each method relaxed both states at those spins, and followed each along the line through the minima, with closed shells kept unpolarised. Lower electronic states were searched for at both minima's structures, and not at the other points. The points take a looser SCF tolerance than the default, which moved a test's energy by under 0.2 meV. Where the carrier leaves its orbital on the defect, the difference of the two curves is extended as a straight line. Levels have Kumagai and Oba's correction (Phys. Rev. B 89, 195205), and count from that method's own band edges. The ions beyond the cell are added, as a second vibration that a point charge displaces, to the relaxation energies, Huang–Rhys factors, light, barriers and cross-sections. Cross-sections follow Alkauskas, Yan and Van de Walle (Phys. Rev. B 90, 075202), on each method's anharmonic curves. All take HSE06's electron–phonon coupling with the bands within 26 meV of the edge, uncorrected for the cell's charge, and a point charge's Sommerfeld factor at HSE06's harmonic mean mass. That analysis is by our own code. There is no spin–orbit coupling, dispersion term, vibrational entropy or narrowing of the gap by vibrations.", "lab_check": {"result": "This kind missed most of the marks that were set before it was compared with measurements. Only its levels passed. The figures are HSE06's, mostly for Si, Ge and GaN, and no gate oxide or silicon nitride was checked.", "levels": "Passed in HSE06 and DD-r²SCAN, and missed in the other two. 55 of 57 were found, and missed by 0.13 eV on average (10% of the gap), and by up to 0.67. DD-r²SCAN's missed by 0.13, HISS's by 0.18 and r²SCAN's by 0.28. Differences within a host missed by 0.14 eV, which is 90% of their mean size, though those over 0.2 eV had the right sign in 93% of pairs. The only three in oxides (Ga₂O₃ and ZnO) were all about 0.4 eV too shallow (34 to 71% of their depth). HSE06's gaps of GaN and AlN are 8% too narrow, and the other hybrids' 5 to 16% too wide. Oxides' gaps may be further off.", "relaxation_energies": "Missed. 20 were too large by 0.17 eV on average (53% of the measured mean), as an offset and not a factor, and the other hybrids' were larger still. In GaN about 0.07 eV of that comes from how the measured ones are defined. Changes within a host were good to 28%, and those over 0.1 eV had the right sign in 96% of pairs. Ten phonon energies were 37% too low, largely as they leave out the ions beyond the cell.", "light": "Missed. All 16 energies were too low, by 0.45 eV on average (17%; DD-r²SCAN's missed by 12% and HISS's by 11%) and by up to 1.3 in ZnO, though changes over 0.2 eV within a host all had the right sign. Ten widths in GaN were within 11% on average, but their order was unreliable.", "cross_sections": "Missed badly. 30 of 44 got a value. The 16 that release under three times their relaxation energy were off by a median factor of 10, and by up to 10⁵. The other 14 were off by a median factor of about 6,000, and by up to 10¹⁰ or more, nearly all too low, as were all 7 at attractive centres.", "barriers": "Missed. The cross-sections' own had a value for only 11, which missed by 0.02 eV on average, or as much as their size. Of the 16 classical barriers on the curves, 8 were under 0.1 eV, and the rest were 0.12 to 2.3 eV. So a high barrier or a small cross-section here doesn't show that the real capture is slow."}, "known_error": "A random sample, of 69 levels of 25 defects, was repeated in HSE06 in a cell about twice as large, at one k-point. In gaps over 2 eV the levels moved by 0.3% of the gap on average, the relaxation energies by 1.5% of their mean and the barriers by 5% of theirs. In narrower gaps those were 1.3%, 7% and 27%, the last mostly in a few cases. Cross-sections typically moved under twofold, but at worst by over 10⁵ (in Ge). By the later, fuller set of those repeats, about one in nine distances between the minima, and one in seven Huang–Rhys factors, moved by 10% or more. Searching 26 crossings in all coordinates changed their barriers by about 20% of their mean, and lowered 5 by over 0.1 eV. In a small cell, VASP's HSE06 repeated 172 sums of the two relaxation energies to 0.3% of their mean in the wider gaps, and to 0.5% in the narrower. In one more it ended in another electronic state, and was 55% higher. A barrier that rests on an extended curve is rough. Searching 61 defects again, with three times the random moves, found a lower state at 7 of their 183 stable charges (4%).", "definitions": "Q is the mass-weighted distance along the straight line from the higher charge's minimum (x = 0) to the lower's (x = 1). A charge's relaxation energy is its energy at the other's structure above its own minimum. Its phonon energy is from the cell's curvature along Q about that minimum, and its Huang–Rhys factor counts the phonons in its relaxation. A barrier on the curves is the least classical energy at which the two states meet, with the carrier at its band's edge. Tunnelling or a crossing off the line can make a real activation energy far lower, and a repulsive centre's field adds to it. Marcus's is (released − λ)²/4λ, for the mean relaxation energy λ, where the two are within twofold. A capture is inverted if it releases more than the final charge's relaxation energy. Light's energies are vertical ones, between the level and that band's edge. They're given where they lie in the gap and both charges keep the carrier on the defect, and don't show that it glows. A width is at half height, for a Gaussian. It takes one vibration along the line for all those in the cell, and so is narrower than they would give wherever soft and stiff ones both take part. A cross-section is for direct capture by many phonons alone, into one final structure, and is the coefficient over √(3kT/m), with the density-of-states mass. It leaves out capture through excited or hydrogen-like states, other vibrations, Auger capture and light, so a real one can be far larger. The carrier is taken to be in its band, though many oxides trap holes by themselves. A host's atom between the sites, with an empty site beside it, has sometimes just swung aside by about 1 Å, with its bonds whole. A small v is a vacancy.", "notes_with_values_in_HSE06_unless_they_name_another_method": ["Some of these results are doubtful; see the notes after them."], "band_gap_eV": {"HSE06": 6.46, "DD-r²SCAN": 7.68, "HISS": 7.42, "r²SCAN": 5.24}, "level_above_valence_band_eV": {"HSE06": 1.83, "DD-r²SCAN": 2.6, "HISS": 2.5, "r²SCAN": 1.19}, "distance_between_the_minima_u½Å": {"HSE06": 2.14, "DD-r²SCAN": 2.19, "HISS": 2.2, "r²SCAN": 1.67}, "longest_move_of_an_atom_Å": {"HSE06": 0.19, "DD-r²SCAN": 0.19, "HISS": 0.2, "r²SCAN": 0.1}, "part_of_each_relaxation_energy_from_ions_beyond_the_cell_eV": 0.29, "states": [{"charge": -3, "net_spin_μB": 1, "structure_in_HSE06": "An 8-fold site of Zr is empty.", "relaxation_energy_eV": {"HSE06": 0.97, "DD-r²SCAN": 1.33, "HISS": 1.49, "r²SCAN": 0.51}, "phonon_energy_meV": {"HSE06": 43, "DD-r²SCAN": 45, "HISS": 46, "r²SCAN": 33}, "Huang_Rhys_factor": {"HSE06": 19.0, "DD-r²SCAN": 26.0, "HISS": 29.0, "r²SCAN": 9.6}}, {"charge": -4, "net_spin_μB": 0, "structure_in_HSE06": "An 8-fold site of Zr is empty.", "relaxation_energy_eV": {"HSE06": 1.54, "DD-r²SCAN": 1.65, "HISS": 1.71, "r²SCAN": 0.84}, "phonon_energy_meV": {"HSE06": 53, "DD-r²SCAN": 54, "HISS": 55, "r²SCAN": 42}, "Huang_Rhys_factor": {"HSE06": 26.0, "DD-r²SCAN": 28.0, "HISS": 29.0, "r²SCAN": 16.0}}], "electron_capture": {"reaction": "v_Zr(-3) + e⁻ → v_Zr(-4)", "centre": "repulsive", "energy_released_eV": {"HSE06": 4.62, "DD-r²SCAN": 5.08, "HISS": 4.92, "r²SCAN": 4.05}, "barrier_on_the_curves_eV": {"r²SCAN": "over 2.5"}, "Marcus's_barrier_eV": {"HSE06": 2.25, "DD-r²SCAN": 2.17, "HISS": 1.72, "r²SCAN": "over 2.5"}, "emitted_light_eV": {"HSE06": 3.08, "DD-r²SCAN": 3.44, "HISS": 3.21, "r²SCAN": 3.2}, "its_width_at_0_K_eV": {"HSE06": 0.68, "DD-r²SCAN": 0.7, "HISS": 0.71, "r²SCAN": 0.55}, "absorbed_light_that_frees_the_carrier_eV": {"HSE06": 5.6, "DD-r²SCAN": 6.41, "HISS": 6.41, "r²SCAN": 4.56}, "doubts_on_the_cross_section": "A point charge overstates the repulsion of so heavy or weakly screened a carrier.", "direct_multiphonon_cross_section_at_300_K_cm²": {"HSE06": "under 1e-24", "DD-r²SCAN": "under 1e-24", "HISS": "under 1e-24", "r²SCAN": "under 1e-24"}, "in_HSE06": {"coupling_eV_per_u½Å": 0.0062, "coupling_taken_at": "v_Zr(-3)", "Sommerfeld_factor_at_300_K": 7.5e-11}}, "hole_capture": {"reaction": "v_Zr(-4) + h⁺ → v_Zr(-3)", "centre": "attractive", "energy_released_eV": {"HSE06": 1.83, "DD-r²SCAN": 2.6, "HISS": 2.5, "r²SCAN": 1.19}, "barrier_rests_on_an_extended_curve_in": "HSE06, DD-r²SCAN, HISS and r²SCAN", "barrier_on_the_curves_eV": {"HSE06": 0.05}, "Marcus's_barrier_eV": {"HSE06": 0.07, "DD-r²SCAN": 0.21, "HISS": 0.12, "r²SCAN": 0.1}, "emitted_light_eV": {"HSE06": 0.86, "DD-r²SCAN": 1.27, "HISS": 1.0, "r²SCAN": 0.68}, "absorbed_light_that_frees_the_carrier_eV": {"HSE06": 3.38, "DD-r²SCAN": 4.24, "HISS": 4.21, "r²SCAN": 2.03}, "doubts_on_the_cross_section": "A value over 1.1e-14 cm² passes what s-wave scattering allows at 300 K, so it only shows that the capture is very fast.", "direct_multiphonon_cross_section_at_300_K_cm²": {"HSE06": 6e-13, "DD-r²SCAN": 2e-14, "HISS": 1.2e-13, "r²SCAN": 3.4e-14}, "its_range_among_the_hybrids_in_decades": 1.5, "in_HSE06": {"coupling_eV_per_u½Å": 0.035, "coupling_taken_at": "v_Zr(-3)", "Sommerfeld_factor_at_300_K": 79.0, "coefficient_at_300_K_cm³_per_s": 3.6e-06, "cross_section_cm²": {"150 K": 1e-12, "450 K": 4.6e-13}, "its_activation_energy_near_300_K_eV": -0.02}}, "agreement_between_methods": {"the_level_lies": {"in the gap's lower half": "HSE06, DD-r²SCAN, HISS and r²SCAN"}, "the_lower_barrier_on_the_curves_is": {"the hole's": "HSE06, DD-r²SCAN, HISS and r²SCAN"}, "the_electron's_capture_is": {"inverted": "HSE06, DD-r²SCAN, HISS and r²SCAN"}, "the_hole's_capture_is": {"inverted": "HSE06, DD-r²SCAN, HISS and r²SCAN"}, "range_of_λ_among_the_hybrids_as_percent_of_its_mean": 24}, "atoms_in_HSE06": {"orbital_that_takes_the_carrier": "By Löwdin's projections at x = 0.5 and one k-point, which can make like atoms differ, it has 70% on O1 (mostly p), and 2% on the half of the atoms that is furthest from the defect.", "bonds_and_near_distances_that_change_most_Å_from_-3_to_-4": ["O1–Zr1 2.369 → 2.043", "O7–O1 2.960 → 3.150", "O1–O8 2.954 → 3.142", "O1–O4 4.287 → 4.441", "Zr1–O12 2.265 → 2.405", "Zr1–O11 2.259 → 2.395", "O1–Si1 1.692 → 1.583", "O10–Zr3 2.129 → 2.037", "O9–Zr2 2.317 → 2.236"], "shortest_distances_between_a_vacancy's_neighbours_Å": ["O–O 2.68 → 2.69 (2.44 in the perfect crystal)", "O–O 2.68 → 2.69 (2.50 in the perfect crystal)", "O–O 2.68 → 2.69 (2.50 in the perfect crystal)", "O–O 2.69 → 2.69 (2.44 in the perfect crystal)", "O–O 2.69 → 2.69 (2.50 in the perfect crystal)", "O–O 2.72 → 2.69 (2.50 in the perfect crystal)"], "columns": "atom | place at x = 0, in Å from the defect's middle | move to x = 1, in Å | moments at x = 0 and 1, in μB | Bader charges likewise", "nearest_atoms": ["O1 | -0.01 -2.07 0.49 | 0.01 -0.15 -0.11 | 0.82 0.00 | -0.87 -1.50", "O2 | -2.21 -0.02 -0.38 | -0.01 0.02 -0.01 | 0.00 0.00 | -1.50 -1.50", "O3 | 2.21 -0.03 -0.38 | 0.01 0.02 -0.01 | 0.00 0.00 | -1.50 -1.50", "O4 | 0.00 2.21 0.38 | 0.00 0.00 0.00 | 0.00 0.00 | -1.49 -1.50", "O5 | 0.00 1.33 -2.15 | -0.01 0.01 -0.01 | 0.00 0.00 | -1.50 -1.50", "O6 | 0.01 -1.36 -2.13 | 0.00 0.02 -0.03 | 0.00 0.00 | -1.49 -1.50", "O7 | 1.34 -0.03 2.16 | 0.00 0.03 0.00 | 0.01 0.00 | -1.50 -1.50", "O8 | -1.34 -0.03 2.16 | 0.00 0.02 0.00 | 0.01 0.00 | -1.50 -1.50", "Zr1 | 0.00 -3.25 -1.56 | 0.00 0.08 0.14 | 0.00 0.00 | 2.79 2.79", "Si1 | 0.00 -3.39 1.55 | 0.00 0.05 -0.05 | 0.04 0.00 | 3.29 3.29", "O9 | -2.07 -3.28 -1.05 | -0.05 -0.05 -0.04 | 0.02 0.00 | -1.53 -1.54", "O10 | 0.00 -4.54 0.44 | 0.00 -0.11 0.10 | 0.01 0.00 | -1.54 -1.53", "O11 | -1.23 -3.39 -3.45 | -0.02 0.02 -0.01 | 0.00 0.00 | -1.53 -1.54", "O12 | 1.24 -3.39 -3.46 | 0.02 0.02 -0.01 | 0.00 0.00 | -1.53 -1.54", "Zr2 | -3.31 -3.30 -3.01 | 0.02 -0.01 0.01 | 0.00 0.00 | 2.80 2.80", "Zr3 | 0.00 -6.63 -0.01 | 0.00 0.01 0.00 | 0.00 0.00 | 2.80 2.79"]}, "curves_in_HSE06": {"columns": "x | Q in u½Å | the cell's energy in eV above its own minimum, of v_Zr(-3) | of v_Zr(-4). Brackets mark a point that the curve leaves out, as one charge's electrons are changing their state there or before it, and a dash one that wasn't obtained.", "points": ["-1.66 | -3.54 | 2.598 | 7.099", "-1.20 | -2.57 | 1.394 | 5.119", "-0.78 | -1.66 | 0.592 | 3.503", "-0.37 | -0.79 | 0.137 | 2.202", "0.00 | 0.00 | 0.000 | 1.249", "0.25 | 0.53 | 0.064 | 0.736", "0.50 | 1.07 | 0.253 | 0.344", "0.75 | 1.60 | (0.525) | 0.091", "1.00 | 2.14 | (0.680) | 0.000", "1.32 | 2.81 | (0.903) | 0.168", "1.59 | 3.39 | – | 0.631", "1.85 | 3.95 | – | 1.436", "2.10 | 4.49 | – | 2.643"]}, "host_crystal": {"primitive_cell_Å": ["3.3114 3.3114 2.9940", "-3.3114 -3.3114 2.9940", "3.3114 -3.3114 -2.9940"], "supercell_matrix": [[-3, -2, -2], [2, 0, -1], [0, -1, 2]], "nearest_image_Å": 13.8, "means_over_directions_in_r²SCAN": {"optical_permittivity": 3.89, "static_permittivity": 12.4, "mean_longitudinal_optical_phonon_meV": 97}, "masses_of_one_band_and_valley_in_HSE06": {"electron": {"density_of_states": 4.3, "harmonic_mean": 3.1}, "hole": {"density_of_states": 3.8, "harmonic_mean": 2.2}}}, "notes_on_the_results": {"notes_with_values_in_HSE06_unless_they_name_another_method": ["In HSE06, DD-r²SCAN, HISS and r²SCAN the carrier changes its orbital on the defect between the minima. The curves keep to one orbital, so barriers beyond that change are less sure."]}, "run_times": ["HSE06 relaxation and search for lower electronic states in our DFT code, 3 runs (179 atoms): 24 to 32 s each on one H100.", "HSE06 in our DFT code: both charges' relaxations, the points of both curves, and the searches for lower electronic states (179 atoms): 208 s on one H100.", "HSE06 relaxation of the perfect supercell, and band edges in the primitive cell, in our DFT code (180 atoms): 14 s on one H100.", "HSE06 electron–phonon couplings with the band edges in our DFT code (179 atoms): 230 s on one H100.", "DD-r²SCAN in our DFT code: both charges' relaxations, the points of both curves, and the searches for lower electronic states (179 atoms): 310 s on one H100.", "DD-r²SCAN relaxation of the perfect supercell, and band edges in the primitive cell, in our DFT code (180 atoms): 16 s on one H100.", "HISS in our DFT code: both charges' relaxations, the points of both curves, and the searches for lower electronic states (179 atoms): 279 s on one H100.", "HISS relaxation of the perfect supercell, and band edges in the primitive cell, in our DFT code (180 atoms): 27 s on one H100.", "r²SCAN in our DFT code: both charges' relaxations, the points of both curves, and the searches for lower electronic states (179 atoms): 1,117 s on 32 vCPUs (AMD EPYC 9755).", "r²SCAN relaxation of the perfect supercell, and band edges in the primitive cell, in our DFT code (180 atoms): 18 s on 32 vCPUs (AMD EPYC)."]}